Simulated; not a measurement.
{"what": "The passage of one Ne atom from the gas through monolayer 1T-HfS₂ with no defect.", "series": ["Gases through monolayer 1T-HfS₂ with no defect (the gas changes)", "Ne through openings in monolayer 1T-HfS₂ (the opening changes)", "Ne through sheets with no defect (the sheet changes)"], "method": "Plane-wave PAW DFT in VASP 6.6.1, with Gaussian smearing of 0.01 eV, and a correction of the energy for the cell's dipole. Structures, and every value that names no other method, are from r²SCAN+rVV10 on Γ alone, at its own lattice constant. Structures, paths and vibrations are on quicker settings (450 eV, coarser grids and softer datasets), and the values under energies are single points at 500 eV. At each minimum and top the next lower total moment was tried too. So was the next higher, if the free guest and the empty sheet have that much, if moments were opposed, or if the gap for turning a spin was under 1.2 eV. Where a low-lying state had two or more unpaired electrons on separate atoms, one start with those opposed was tried as well. The values of HSE06+D3(BJ), rev-vdW-DF2, RPBE+D3(0) are single points at those structures, from r²SCAN+rVV10's lowest spin state and any of another total within 0.4 eV, and not their own minima or saddles. D3 is added by the library dftd3, with no three-body term. Each value under energies includes the change that r²SCAN+rVV10 gave on a shifted 2×2 k-mesh. The periodic cell is neutral, with one guest, and the sheet free-standing, with no substrate or field. Spin is collinear, with no spin–orbit coupling. Energies are static, with no zero-point or thermal terms, except where they say so.", "search": "The learned potential PET-MAD-S 1.6 proposed the structures. It relaxed the gas from 36 random places and turns within the sheet, each at a fixed height and within 2.0 Å of the cell's middle, and from ten above it. From 6 of the lowest of those in which the gas and the sheet stayed whole, it pulled the gas out to both sides, which gave 6 whole ways through. r²SCAN+rVV10 followed the lowest 2 unlike ones from end to end, by our own optimiser: each image was relaxed across the path, with a spring to its proposed place, and the saddles of any highest humps were then converged with no spring. A saddle's order was tested only in the gas's own vibrations. Minima were relaxed in r²SCAN+rVV10 with every atom free and the cell fixed. No way was tried on which the gas comes out in pieces or changes atoms with the sheet, and reactions weren't searched for, so a lower route or minimum may exist.", "lab_check": "This kind missed four of its five marks against measurements, in r²SCAN+rVV10, one of them only for want of two rates. The barriers out of bilayer silica's cage for Ar, Kr and Xe are 1% under, 11% over and 22% over those that we infer from release temperatures on Ru (Zhong et al., Adv. Funct. Mater. 29, 1806583), so their rise from Ar to Xe is 57% too steep. Ten wells on graphene are 19% deeper in all than values scaled from graphite's, and neon's twice as deep. Three wells' heights are within 4%. Of twelve measured limits on rates through perfect sheets, ten are met, and for two we have no rate. We found no measured barrier for a known vacancy, boundary or hole, so those are unchecked.", "known_errors": "The search can miss a lower path or minimum. Eight random cases were searched again, harder and from another seed: seven gave the same within 2 meV, and one a top 16% higher. In cells 1.8 times as large, three cases on graphene and h-BN had tops and wells within 7%. The other functionals are at the main one's lattice constant, so part of their spread is strain. In graphene and h-BN, RPBE gains about 0.8 eV for each Å by which the sheet's bonds lengthen in all, which can be most of a low barrier, and rev-vdW-DF2 a third of that. On the chalcogenides that turns the relaxations' noise into up to 0.01 eV, or all of helium's well. ", "definitions": "Energies count from the free, relaxed gas and the empty sheet, unless they say otherwise. The path runs from above the sheet to below it. A height is that of the gas's centre of mass over the sheet's middle plane, as that lies about the opening. A well is a minimum in which the gas is whole, and none of its atoms lies within 1.2 times their covalent radii's sum of one of the sheet's. A minimum that fails that test counts as bonded, but for a noble gas's. The energy that is simply called the well's is that of the lowest before the path's first hump, or where the faces are alike, of any deeper one after its last, whose mirror image would come first. One within the opening is any between the first and last humps, and can lie outside the sheet. The contacts are the shortest, and the tightest for the atoms' covalent radii, and needn't be whole shells. An element's widening is the mean move, away from the gas and within the sheet's plane, of its atom that is nearest to the gas and any up to 0.3 Å further.", "doubts": ["Some of these results are doubtful; see the notes after them."], "empty_sheet": {"cell": "Hf16S32", "lattice_constant_A": 3.63, "faces_are_alike": true, "widest_straight_channel_radius_to_the_nuclei_A": 1.2, "cell_moment_muB": 0, "gap_between_the_cells_levels_at_Γ_eV": {"r²SCAN+rVV10": 1.63, "HSE06+D3(BJ)": 2.14}}, "free_gas": {"moment_muB": 0}, "energies": {"top_over_the_free_gas_eV": {"r²SCAN+rVV10": 4.22, "HSE06+D3(BJ)": 4.42, "rev-vdW-DF2": 4.06, "RPBE+D3(0)": 4.26}, "well_over_the_free_gas_eV": {"r²SCAN+rVV10": -0.051, "HSE06+D3(BJ)": -0.039, "rev-vdW-DF2": -0.036, "RPBE+D3(0)": -0.038}, "top_over_the_well_eV": {"r²SCAN+rVV10": 4.27, "HSE06+D3(BJ)": 4.45, "rev-vdW-DF2": 4.1, "RPBE+D3(0)": 4.3}}, "the_gas's_vibrations_per_cm": {"about": "Harmonic, with the sheet held still, and negative where imaginary. Those under about 100 are within the noise.", "at_the_top": [228, 367], "along_the_path": 142}, "what_zero_point_energy_would_add_to_the_top_eV": 0.037, "rates": {"about": "Passages a second through one opening, from the gas at 1 bar, by harmonic transition-state theory with no tunnelling: the prefactor times exp(−top/kT). The prefactor has the ideal gas's free energy, and its vibrations and zero-point energy, free and at the top, with the sheet held still and soft or imaginary modes taken as at least 50 cm⁻¹. It counts one saddle, however many alike there are, and assumes that the opening is empty, so it's rough, by a factor of ten or more. A method whose rate would exceed that at which the gas arrives at the channel is left out.", "at_25_C": {"the_gas's_entropy_J_per_mol_K": 146, "log10_of_arrivals_per_s": 8.2, "log10_of_the_prefactor_per_s": 5.9, "log10_of_the_rate_per_s": {"r²SCAN+rVV10": -65.5, "HSE06+D3(BJ)": -68.8, "rev-vdW-DF2": -62.8, "RPBE+D3(0)": -66.1}, "spread_in_decades": 6.1}, "at_400_C": {"the_gas's_entropy_J_per_mol_K": 163, "log10_of_arrivals_per_s": 8.0, "log10_of_the_prefactor_per_s": 6.1, "log10_of_the_rate_per_s": {"r²SCAN+rVV10": -25.5, "HSE06+D3(BJ)": -27.0, "rev-vdW-DF2": -24.3, "RPBE+D3(0)": -25.8}, "spread_in_decades": 2.7}}, "well_before_the_top": {"height_A": 4.21, "closest_contacts_A": ["Ne to S 3.48", "Ne to S 3.49", "Ne to S 3.49", "Ne to Hf 4.21"], "bader_charge_e": -0.01, "largest_move_of_a_sheet_atom_A": 0.0, "cell_moment_muB": 0, "gap_between_the_cells_levels_at_Γ_eV": {"r²SCAN+rVV10": 1.63, "HSE06+D3(BJ)": 2.14}}, "top_of_the_path": {"height_A": -0.11, "closest_contacts_A": ["Ne to Hf 2.35", "Ne to Hf 2.35"], "bader_charge_e": -0.09, "widening_A": {"Hf": 0.35}, "largest_move_of_a_sheet_atom_A": 1.04, "sheet_bonds_opened": ["Hf–S from 2.54 to 4.46 Å", "Hf–S from 2.54 to 4.43 Å"], "cell_moment_muB": 0, "gap_between_the_cells_levels_at_Γ_eV": {"r²SCAN+rVV10": 1.72, "HSE06+D3(BJ)": 2.23}, "energy_of_deforming_the_sheet_alone_eV": 2.55}, "path": {"about": "In r²SCAN+rVV10 on the quicker settings and the coarser mesh, with the smearing's entropy. Here energies count from the first image, in which the gas is already near the sheet, at about -0.04 eV from the free gas. The images include the saddles that were climbed. The others are only roughly relaxed, on springs, and can lie a few per cent over those. Of two humps that mirror each other only one was climbed. ", "images_eV": [0.0, 0.01, 0.15, 0.64, 1.3, 1.92, 2.48, 2.96, 3.43, 3.71, 3.85, 3.91, 3.89, 3.78, 3.58, 3.18, 2.64, 2.08, 1.43, 0.69, 0.19, 0.02, 0.0], "saddles": [{"height_A": -0.11, "eV": 3.91}], "other_paths_tops_eV": [3.91]}, "structures": {"about": "Cartesian positions in Å, from r²SCAN+rVV10, of the guest and then of 24 of the sheet's atoms about its way.", "cell": [[14.521, 0.0, 0.0], [-7.26, 12.575, 0.0], [0.0, 0.0, 17.0]], "empty": ["Hf -0.91 1.57 0.00", "S 0.91 0.52 1.43", "S -0.91 -0.52 -1.43", "S -0.91 3.67 1.43", "S -2.72 2.62 -1.43", "Hf 2.72 -4.72 0.00", "Hf 0.91 -1.57 0.00", "S 2.72 -2.62 1.43", "S 0.91 -3.67 -1.43", "Hf 2.72 1.57 0.00", "S 4.54 0.53 1.43", "S 2.72 -0.53 -1.43", "Hf 0.91 4.72 0.00", "S 2.72 3.67 1.43", "S 0.91 2.62 -1.43", "Hf 4.54 -1.57 0.00", "S 4.54 -3.67 -1.43", "S 4.54 2.62 -1.43", "S -2.72 0.53 1.43", "S -4.54 -0.53 -1.43", "Hf -0.91 -4.72 0.00", "Hf -2.72 -1.57 0.00", "S -0.91 -2.62 1.43", "S -2.72 -3.67 -1.43"], "well_before_the_top": ["Ne 0.90 -1.56 4.21", "Hf -0.91 1.57 0.00", "S 0.91 0.53 1.42", "S -0.91 -0.52 -1.43", "S -0.91 3.67 1.43", "S -2.72 2.62 -1.43", "Hf 2.72 -4.72 0.00", "Hf 0.91 -1.57 0.00", "S 2.72 -2.62 1.43", "S 0.91 -3.67 -1.43", "Hf 2.72 1.57 0.00", "S 4.54 0.53 1.43", "S 2.72 -0.53 -1.43", "Hf 0.91 4.72 0.00", "S 2.72 3.67 1.43", "S 0.91 2.62 -1.43", "Hf 4.54 -1.57 0.00", "S 4.54 -3.67 -1.43", "S 4.54 2.62 -1.43", "S -2.72 0.53 1.43", "S -4.54 -0.53 -1.43", "Hf -0.91 -4.72 0.00", "Hf -2.72 -1.57 0.00", "S -0.91 -2.62 1.43", "S -2.72 -3.67 -1.43"], "top_of_the_path": ["Ne 1.81 -0.01 0.02", "Hf -0.83 1.67 0.56", "S 0.80 1.14 2.26", "S -0.83 -0.28 -1.30", "S -1.01 3.91 1.69", "S -2.60 2.56 -1.21", "Hf 2.77 -4.89 -0.24", "Hf 0.97 -2.00 -0.91", "S 2.60 -2.61 0.88", "S 0.83 -4.13 -1.90", "Hf 2.66 2.00 0.90", "S 4.46 0.28 1.30", "S 2.83 -1.12 -2.24", "Hf 0.86 4.89 0.23", "S 2.80 4.13 1.90", "S 1.03 2.60 -0.88", "Hf 4.46 -1.66 -0.56", "S 4.64 -3.91 -1.69", "S 4.28 2.63 -1.07", "S -2.79 0.42 1.56", "S -4.49 -0.48 -1.44", "Hf -0.93 -4.77 -0.11", "Hf -2.63 -1.52 -0.04", "S -0.65 -2.63 1.07", "S -2.75 -3.64 -1.50"]}, "notes_on_the_results": {"doubts": ["The finer k-mesh moved r²SCAN+rVV10's top by 0.34 eV (8%), so it probably depends on the cell's size too."]}, "run_times": ["r²SCAN+rVV10 relaxations of the perfect sheet's unit in VASP, at eight lattice constants (3 atoms): 665 s on 8 vCPUs (AMD EPYC).", "r²SCAN+rVV10 relaxation in VASP, with any trials of other spin states, 4 runs (48 to 49 atoms): 171 to 452 s each on 32 vCPUs (AMD EPYC).", "a search for resting places and paths, by the learned potential PET-MAD-S 1.6 (49 atoms): 508 s on 8 vCPUs (AMD EPYC).", "r²SCAN+rVV10 relaxation of one image across its path, in VASP, 46 runs (49 atoms): 126 to 548 s each on 16 vCPUs (AMD EPYC, Intel Xeon).", "r²SCAN+rVV10 search for a saddle in VASP, with the guest's vibrations and any trials of other spin states there, 2 runs (49 atoms): 435 to 698 s each on 32 vCPUs (AMD EPYC).", "single points in VASP, with any trials of other spin states, by r²SCAN+rVV10, rev-vdW-DF2, RPBE+D3(0), 3 runs (48 to 49 atoms): 1,564 to 1,880 s each on 16 vCPUs (AMD EPYC, Intel Xeon).", "single points in VASP, with any trials of other spin states, by r²SCAN+rVV10, HSE06+D3(BJ), 3 runs (48 to 49 atoms): 791 to 1,018 s each on 32 vCPUs (AMD EPYC).", "single points in VASP, with any trials of other spin states, by r²SCAN+rVV10 (48 atoms): 281 s on 16 vCPUs (AMD EPYC).", "single points in VASP, with any trials of other spin states, by r²SCAN+rVV10, rev-vdW-DF2, RPBE+D3(0) (1 atoms): 658 s on 8 vCPUs (Intel Xeon).", "single points in VASP, with any trials of other spin states, by r²SCAN+rVV10, HSE06+D3(BJ) (1 atoms): 206 s on 8 vCPUs (AMD EPYC).", "single points in VASP, with any trials of other spin states, by r²SCAN+rVV10 (1 atoms): 58 s on 8 vCPUs (AMD EPYC)."]}